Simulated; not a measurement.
{"formula": "BaIr2GaAs", "space_group": "I4mm", "property": "plasma frequency and Fermi velocity", "method": {"name": "r²SCAN", "program": "The DFT code and BoltzTraP2 26.3.1", "known_error": "In our tests on 28 metals, its plasma frequencies missed the measured ones by 13% in the median and were mostly too high, most of all in the magnets Fe and FeSn, at 1.7 and 2.6 times the measured."}, "notes": ["BoltzTraP2 interpolated the bands from 525 irreducible k-points. The sums over the Fermi surface are at 300 K, without spin–orbit coupling. The plasma frequency is Drude's, unscreened. All electrons are taken to have one mean free path λ, which isn't calculated. Correlations that make electrons heavier are left out."], "values": {"plasma_frequency_eV": 3.0, "rms_fermi_velocity_1e5_m_per_s": 5.96, "resistivity_times_mean_free_path_1e-16_ohm_m2": 33.2, "lowest_plasma_frequency_eV": 2.59, "highest_plasma_frequency_eV": 3.69, "resistivity_times_mean_free_path_along_best_axis_1e-16_ohm_m2": 24.9, "resistivity_times_mean_free_path_along_worst_axis_1e-16_ohm_m2": 39.8}, "structure": {"cell": {"a": 4.199, "c": 12.071}, "sites": [["Ba", "2a", 0, 0, 0], ["Ir", "4b", 0, 0.5, 0.241], ["Ga", "2a", 0, 0, 0.3492], ["As", "2a", 0, 0, 0.6393]], "relaxed_in": "r²SCAN", "starting_structure": "a calculated one from the Open Quantum Materials Database"}, "ground_state": {"method": "r²SCAN", "program": "dft", "energy_above_hull_meV_per_atom": 14, "magnetic_order": "none"}, "notes_on_the_results": {"notes": ["The plasma frequency is 2.59 eV in the ab plane and 3.69 along c, with a root mean square of 3.00. On their own k-mesh, these sums have 0.21 states per eV and atom at the Fermi level.", "The resistivity times λ is 39.8 × 10⁻¹⁶ Ω m² in the ab plane and 24.9 along c, with a harmonic mean of 33.2."]}, "run_times": {"this_property": ["r²SCAN single point with band energies, 4 runs (5 atoms, 400 k-points): from 21 s (bands at 87 k-points) to 33 s (bands at 320 k-points) on 4 vCPUs (AMD EPYC), summing to 1.9 min.", "r²SCAN single point with band energies (5 atoms, 400 k-points, bands at 525 k-points): 12 s on 16 vCPUs (AMD EPYC).", "BoltzTraP2, band interpolation and Boltzmann transport, 3 runs (5 atoms, 5 bands): from 4 s (180 irreducible k-points) to 6 s (525 irreducible k-points) on 4 vCPUs (Intel Xeon), summing to 15 s.", "Together these used 12 vCPU-minutes."]}}